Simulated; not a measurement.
{"formula": "Rb3Sr2PtO6", "space_group": "C2/m", "property": "refractive index and optical absorption", "method": {"name": "r²SCAN by independent particles, moved to HSE06's gap, without excitons, local fields, phonons or spin–orbit coupling", "program": "dft", "known_error": "We have no test on magnets, and in our tests on 54 other crystals with direct gaps over 1.2 eV, it missed the refractive index measured below the gap by 3% on average."}, "notes": ["Spin–orbit coupling, which is left out, may change the gap and this spectrum.", "The onsets share the error of HSE06's gap. In our one test on a magnet of a 4d or 5d metal HSE06's gap was about 2 eV wider than the measured one, and in 44 magnetic insulators of 3d metals it missed by 0.7 eV on average.", "The remaining notes are on the crystal's structure and ground state.", "The magnetic orders were compared without spin–orbit coupling, which is strong on Pt, and can change which is lowest.", "r²SCAN can choose the wrong magnetic order, or give one to a crystal that really has none."], "caution": "Some of these results are doubtful; see the notes after them.", "structure": {"cell": {"a": 6.147, "b": 10.549, "c": 6.719, "beta": 108.33}, "sites": [["Rb", "2a", 0, 0, 0], ["Rb", "4g", 0, 0.3332, 0], ["Sr", "4h", 0, 0.1663, 0.5], ["Pt", "2d", 0, 0.5, 0.5], ["O", "4i", 0.2793, 0, 0.6836], ["O", "8j", 0.1981, 0.3625, 0.6792]], "relaxed_in": "r²SCAN", "starting_structure": "a calculated one from the Alexandria database"}, "values": {"refractive_index_at_long_wavelengths": 2.37, "electronic_permittivity": 5.68, "refractive_index_at_589_nm": 1.55, "refractive_index_at_589_nm_by_polarisation": {"at 51° from a": 0.95, "along b": 1.79, "at 33° from c": 1.93}, "birefringence_at_long_wavelengths": 0.652, "birefringence_at_589_nm": 0.981, "abbe_number": null, "onset_of_direct_absorption_at_1_per_μm_eV": 1.27, "onset_above_band_gap_eV": 0.0, "onset_of_direct_absorption_at_10_per_μm_eV": 1.3, "direct_absorption_at_589_nm_per_μm": 1.6, "efficiency_of_an_ideal_solar_cell_0.5_μm_thick_by_direct_absorption_percent": 28.7}, "ground_state": {"method": "r²SCAN", "program": "dft", "energy_above_hull_meV_per_atom": 62, "magnetic_order": "antiferromagnetic"}, "notes_on_the_results": {"notes": ["Every transition is moved up by 1.10 eV, which makes the least direct gap 1.27 eV, as in HSE06. That is also its band gap.", "The transition across r²SCAN's least direct gap is forbidden or nearly so: its Kane energy 2|p|²/m is under 0.01 eV. No transition at that point up to 3.0 eV higher has a mean Kane energy of 1 eV. But absorption is strong just above that gap, so the transition across the least direct gap doesn't describe the edge.", "Some polarisation reaches 1 per μm at 1.27 eV, and at 1.48 eV all of them do, a spread of 0.21 eV. The first polarisation lies along a and the last at 3° from c, 75° apart.", "Up to 8 eV, the mean ε₂, smoothed by 0.1 eV, has 6 peaks, of which the lowest in energy and the most prominent are 8.8 at 1.5 eV, 2.9 at 2.5 eV, 5.6 at 5.3 eV and 7.3 at 7.0 eV.", "Light of 589 nm lies above the direct gap, so the index there is the real part of a complex one, which we haven't tested and which can change fast with the wavelength. The mean index doesn't rise from 656 nm to 486, where it is 2.00 and 1.82, so it has no Abbe number.", "The mean indices, the absorption, its onsets and the efficiency are from n and k averaged over the three principal polarisations, whose permittivities are the eigenvalues of the complex tensor. The electronic permittivity is the mean of those eigenvalues in the static limit, and so needn't be the mean index squared. At 589 nm the three polarisations have indices of 0.95, 1.79 and 1.93, and coefficients 4πk/λ of 4.7, 0.02 and 0.01 per μm. The onsets that are given for single polarisations are for linear ones, which needn't be these. Where the polarisations differ much, a real film or powder can be far from their mean, depending on its grains' size and orientation.", "Sunlight (AM1.5G) offers 36.7 mA/cm² above the band gap of 1.27 eV, of which a film 500 nm thick on a mirror, with no reflection at its front, absorbs 32.1. With only the radiative loss of a perfect absorber with that gap, a film's efficiency would be 28.7%. That is as uncertain as the absorption near the edge.", "At photon energies where a polarisation has a negative ε₁ and an ε₂ under 0.05, it reflects light and hardly absorbs it, so its k counts as zero in the absorption, the onsets and the efficiency.", "The shift exceeds the gap that it corrects, so the strength of the absorption near the edge is uncertain. Where that absorption is strong, the index is uncertain too, even at long wavelengths. In a magnet one shift for all transitions is crude, and those within an ion's own shell, which colour many such crystals, are missing. If p, d or f levels of Pt form a band edge, spin–orbit coupling mixes them, which can brighten a weak or forbidden transition, though not one that parity forbids, and can shrink the spread between polarisations.", "HSE06 can hold up moments and open a false gap in a compound of a 4d or 5d metal that is really a metal, as many ruthenates and molybdates are.", "The remaining notes are on the crystal's structure and ground state.", "Without a U, the gap in r²SCAN of a compound with moments on an open d shell can be several times too narrow.", "Spin–orbit coupling takes the ground state's largest spin moment from 0.35 to 0.16 μB."]}, "run_times": {"this_property": ["HSE06 single point with band energies (24 atoms, 24 k-points, bands at 9 k-points, spin-polarised): 2.1 min on 16 vCPUs (Intel Xeon).", "r²SCAN single point with independent-particle optics (24 atoms, 256 k-points, 214 bands, k·p interpolation between the k-points, spin-polarised): 3.3 min on 16 vCPUs (Intel Xeon).", "r²SCAN single point with independent-particle optics (24 atoms, 256 k-points, 1 k-point for the optics, 59 empty bands, spin-polarised): 1.8 min on 16 vCPUs (Intel Xeon).", "Together these used 1.9 vCPU-hours."]}}